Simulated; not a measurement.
{"formula": "Ca2Pd4Sn3", "space_group": "Cmce", "property": "Bader charges", "method": {"name": "r²SCAN, with Bader's analysis of the density", "program": "our DFT code", "known_error": "In our tests on over 100 crystals, our DFT code's and VASP's mean charges of an element differed by 0.01 e in the median, and by about 0.3 e at most, in perchlorates, where our DFT code's match a calculation with all the electrons."}, "notes": ["Sites are numbered by element in the order of the structure's list, and are given only where an element's atoms differ by 0.05 e or more.", "A Bader charge is not an oxidation state: in a salt it's usually smaller, and in an alloy it also counts how the atoms share the space.", "Our own script averages the atoms' charges, and gives any maximum of the density on a bond between two like atoms of a non-metal or metalloid to those atoms.", "Electrons between the atoms, as in an electride, count as an atom's unless the density has a maximum there.", "The values leave out spin–orbit coupling."], "values": {"mean_charges_e": {"Ca": 1.4, "Pd": -0.83, "Sn": 0.17}, "charges_of_unlike_sites_e": {"Pd1": -0.8, "Pd2": -0.85, "Sn1": 0.06, "Sn2": 0.22}, "mean_basin_volumes_Å3": {"Ca": 14.1, "Pd": 22.6, "Sn": 22.6}}, "structure": {"cell": {"a": 6.13, "b": 16.363, "c": 7.443}, "sites": [["Ca", "8f", 0, 0.0992, 0.4115], ["Pd", "8e", 0.25, 0.4276, 0.25], ["Pd", "8f", 0, 0.1691, 0.0163], ["Sn", "4a", 0, 0, 0], ["Sn", "8e", 0.25, 0.2608, 0.25]], "relaxed_in": "r²SCAN", "starting_structure": "a calculated one from the Open Quantum Materials Database"}, "ground_state": {"method": "r²SCAN", "program": "our DFT code", "energy_above_hull_meV_per_atom": 12, "magnetic_order": "none"}, "run_times": {"this_property": ["Our DFT code, r²SCAN single point with Bader charges (18 atoms, 240 k-points): 24 s on 16 vCPUs (AMD EPYC)."]}}